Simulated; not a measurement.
{"formula": "Ag2Zn3Al7", "space_group": "P2/m", "property": "Bader charges", "method": {"name": "r²SCAN, with Bader's analysis of the density", "program": "our DFT code", "known_error": "In our tests on over 100 crystals, our DFT code's and VASP's mean charges of an element differed by 0.01 e in the median, and by about 0.3 e at most, in perchlorates, where our DFT code's match a calculation with all the electrons."}, "notes": ["Sites are numbered by element in the order of the structure's list, and are given only where an element's atoms differ by 0.05 e or more.", "A Bader charge is not an oxidation state: in a salt it's usually smaller, and in an alloy it also counts how the atoms share the space.", "Our own script averages the atoms' charges, and gives any maximum of the density on a bond between two like atoms of a non-metal or metalloid to those atoms.", "Electrons between the atoms, as in an electride, count as an atom's unless the density has a maximum there."], "values": {"mean_charges_e": {"Ag": -1.02, "Zn": -0.35, "Al": 0.44}, "charges_of_unlike_sites_e": {"Zn1": -0.59, "Zn2": -0.24, "Al1": 0.18, "Al2": 0.68, "Al3": 0.27, "Al4": 0.51}, "mean_basin_volumes_Å3": {"Ag": 22.8, "Zn": 16.3, "Al": 15.1}}, "structure": {"cell": {"a": 4.733, "b": 2.854, "c": 14.801, "beta": 91.58}, "sites": [["Ag", "2m", 0.2789, 0, 0.7009], ["Zn", "1a", 0, 0, 0], ["Zn", "2n", 0.2534, 0.5, 0.5475], ["Al", "1e", 0.5, 0.5, 0], ["Al", "2m", 0.2355, 0, 0.3908], ["Al", "2m", 0.3425, 0, 0.1584], ["Al", "2n", 0.1454, 0.5, 0.8482]], "relaxed_in": "r²SCAN", "starting_structure": "a calculated one from the Alexandria database"}, "ground_state": {"method": "r²SCAN", "program": "our DFT code", "energy_above_hull_meV_per_atom": 110, "magnetic_order": "none"}, "run_times": {"this_property": ["Our DFT code, r²SCAN single point with Bader charges (12 atoms, 486 k-points): 17 s on 16 vCPUs (AMD EPYC)."]}}